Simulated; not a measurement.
{"formula": "C10H2F4O2S", "space_group": "P-1", "property": "orbital make-up of the electronic states", "method": {"name": "r²SCAN+rVV10, with Löwdin's projections of the states", "program": "our DFT code", "known_error": "In our tests on 61 crystals, our DFT code and VASP agreed within 0.05 eV on a centre and 1 point on a share nine times in ten, but another choice of orbitals often changes a share by 10 to 60% of itself, and typically moves a centre by 0.1 eV, or by 0.3 for an early metal's d and 0.7 for a metal's p."}, "notes": ["Our DFT code projects the states on free atoms' orbitals, made orthogonal by Löwdin's method, and our own script averages over energy, so counts and shares are approximate.", "A shell's centre is the mean energy of the middle 80% of its filled states, over all its element's atoms, and its marks are the means around their 10% and 90% points. Its count includes its share of the bonds, so a formally empty shell has one too.", "Energies are from the valence-band top, and states are counted down to −12 eV. A shell may have gaps between its marks, so its centre is a mean and needn't be a level. Weight in a distant band can pull a mark far out, and the centre too.", "The shares of the highest filled and the lowest empty state are means over any states that are degenerate with them. Those within 0.3 eV can differ, since a flatter band nearby can outweigh that state.", "The remaining notes are on the crystal's structure and ground state.", "In a crystal of molecules, the gap in r²SCAN+rVV10 was typically 35 to 45% narrower than by G₀W₀ in our tests."], "caution": "Some of these results are doubtful; see the notes after them.", "structure": {"cell": {"a": 5.594, "b": 8.074, "c": 10.573, "alpha": 106.84, "beta": 99.61, "gamma": 103.73}, "sites": [["C", "2i", 0.0993, 0.3851, 0.0763], ["C", "2i", 0.1176, 0.5929, 0.2969], ["C", "2i", 0.1173, 0.3059, 0.5042], ["C", "2i", 0.1267, 0.5093, 0.7104], ["C", "2i", 0.132, 0.7956, 0.504], ["C", "2i", 0.1433, 0.7165, 0.9311], ["C", "2i", 0.2097, 0.2305, 0.3978], ["C", "2i", 0.2304, 0.9477, 0.6173], ["C", "2i", 0.2265, 0.5394, 0.1893], ["C", "2i", 0.2543, 0.6626, 0.8245], ["H", "2i", 0.3919, 0.2806, 0.3791], ["H", "2i", 0.4132, 0.0489, 0.6466], ["O", "2i", 0.2483, 0.4671, 0.6088], ["O", "2i", 0.2592, 0.7437, 0.4061], ["S", "2i", -0.013, 0.0343, 0.2866], ["F", "2i", 0.21, 0.3371, 0.9751], ["F", "2i", 0.2687, 0.8648, 0.039], ["F", "2i", 0.4579, 0.6388, 0.1937], ["F", "2i", 0.4872, 0.7613, 0.8311]], "relaxed_in": "r²SCAN+rVV10", "starting_structure": "a measured one from the Crystallography Open Database"}, "values": {"filled_shells": {"C 2p": {"electrons_per_atom": 2.3, "centre_eV": -5.77, "lower_mark_eV": -10.1, "upper_mark_eV": -0.9}, "H 1s": {"electrons_per_atom": 0.6, "centre_eV": -6.99, "lower_mark_eV": -10.0, "upper_mark_eV": -4.8}, "O 2p": {"electrons_per_atom": 4.1, "centre_eV": -6.05, "lower_mark_eV": -9.9, "upper_mark_eV": -1.9}, "S 3p": {"electrons_per_atom": 3.7, "centre_eV": -3.78, "lower_mark_eV": -6.7, "upper_mark_eV": -0.8}, "F 2p": {"electrons_per_atom": 5.1, "centre_eV": -6.86, "lower_mark_eV": -9.7, "upper_mark_eV": -4.2}}, "shares_within_0.3_eV_of_the_valence_band_top_percent": {"C 2p": 45, "O 2p": 31, "S 3p": 19, "F 2p": 3, "the rest": 2}, "shares_within_0.3_eV_of_the_conduction_band_bottom_percent": {"C 2p": 35, "F 2p": 13, "O 2p": 4, "S 3p": 2, "H 1s": 1, "the rest": 46}, "shares_of_the_highest_filled_state_percent": {"C 2p": 50, "O 2p": 27, "S 3p": 17, "F 2p": 4, "the rest": 2}, "shares_of_the_lowest_empty_state_percent": {"C 2p": 36, "F 2p": 13, "O 2p": 4, "H 1s": 2, "S 3p": 1, "the rest": 45}}, "ground_state": {"method": "r²SCAN+rVV10", "program": "our DFT code", "energy_above_hull_meV_per_atom": 395, "magnetic_order": "none"}, "notes_on_the_results": {"notes": ["What a shell has below the lowest energy that is counted, as in the 2s bands of N, O and F, is left out, so its count can be short. That limit may run through a band here, so the marks and centres of C 2p and H 1s may depend on it.", "The rest of the states lies in shells that aren't named, such as most elements' outer s, or in no orbital, as between the atoms. At the conduction-band bottom it is so large that the named shells are a poor description."]}, "run_times": {"this_property": ["Our DFT code, r²SCAN+rVV10 single point with density of states (38 atoms, 60 k-points, 528-point k-mesh for the density of states): 99 s on 16 vCPUs (AMD EPYC)."]}}